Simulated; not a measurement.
{"formula": "C6H4LiNO3", "space_group": "C2/c", "property": "spin–orbit splittings at the band edges", "method": {"name": "r²SCAN with spin–orbit coupling", "program": "dft", "known_error": "In our tests on 11 semiconductors with no atom heavier than tellurium, r²SCAN's split-off energies were typically 5% under the measured ones (in Carrier and Wei, arXiv:cond-mat/0403409), while its gaps are usually too narrow, and its spin splittings have had only one test against measurement (Sakano et al., arXiv:1205.3005)."}, "notes": ["The bands, and so the gap, were made self-consistent with spin–orbit coupling, with no atom moved.", "The crystal has an inversion, which with time reversal keeps every level twofold, so no band's spins are split.", "Coordinates of k are in the reciprocal axes of the conventional cell.", "The remaining notes are on the crystal's structure and ground state.", "The gap in r²SCAN+rVV10 is typically 20 to 30% too narrow, by our tests."], "structure": {"cell": {"a": 15.767, "b": 8.467, "c": 10.759, "beta": 123.04}, "sites": [["Li", "8f", 0.052, 0.0649, 0.4436], ["C", "8f", 0.0779, 0.328, 0.9926], ["C", "8f", 0.1191, 0.3803, 0.2341], ["C", "8f", 0.1503, 0.0299, 0.7785], ["C", "8f", 0.1737, 0.3709, 0.0323], ["C", "8f", 0.2155, 0.4234, 0.2769], ["C", "8f", 0.2449, 0.4209, 0.1761], ["O", "8f", 0.0398, 0.2931, 0.4463], ["O", "8f", 0.0867, 0.005, 0.6422], ["O", "8f", 0.1329, 0.0168, 0.8785], ["N", "8f", 0.0509, 0.3342, 0.0924], ["H", "8f", 0.0192, 0.2849, 0.8845], ["H", "8f", 0.0917, 0.3744, 0.3072], ["H", "8f", 0.1932, 0.3635, 0.9505], ["H", "8f", 0.2324, 0.0405, 0.6091]], "relaxed_in": "r²SCAN+rVV10", "starting_structure": "a measured one from the Crystallography Open Database"}, "values": {"r²SCAN_gap_without_the_coupling_eV": 3.04, "r²SCAN_gap_with_the_coupling_eV": 3.04, "valence_top_at": "zone-boundary point k = (1, 0, 0)", "conduction_bottom_at": "Γ", "valence_spin_splitting_meV": 0, "valence_spin_splitting_coefficient_α_eV_Å": 0, "conduction_spin_splitting_meV": 0, "conduction_spin_splitting_coefficient_α_eV_Å": 0}, "ground_state": {"method": "r²SCAN+rVV10", "program": "dft", "energy_above_hull_meV_per_atom": 313, "magnetic_order": "none"}, "notes_on_the_results": {"notes": ["Without the coupling, neither edge is a threefold level that lies clear of the other bands, so no split-off energy is given."]}, "run_times": {"this_property": ["r²SCAN single point, 2 runs (60 atoms): 8 s (18 k-points) and 16 s (72 k-points) on 16 vCPUs (AMD EPYC).", "r²SCAN single point with band energies, 3 runs (60 atoms, 18 k-points): from 14 s (bands at 27 k-points) to 17 s (bands at 46 k-points) on 16 vCPUs (AMD EPYC), summing to 45 s.", "r²SCAN+SOC single point with band energies (60 atoms, 18 k-points, with a search for the band edges over many further k-points): 34 s on 16 vCPUs (AMD EPYC).", "Together these used 27 vCPU-minutes."]}}